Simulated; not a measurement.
{"material": "A monolayer of GeS, of SnS's type", "series": ["A monolayer of GeS: the biaxial strain changes", "A monolayer of GeS: the strain along x (with y held) changes", "A monolayer of GeS: the strain along y (with x held) changes", "Monolayers of SnS's type, with X and S: the element X changes", "Monolayers of SnS's type, with Ge and X: the element X changes", "Monolayers of SnS's type, with X and S above, Ge and S below: the element X changes", "Monolayers of SnS's type, with Ge and S above, X and S below: the element X changes", "Monolayers of SnS's type, with Ge and S above, Ge and X below: the element X changes"], "method": "Plane-wave PAW DFT in VASP, with static nuclei and a dipole correction, for a free-standing layer. It's relaxed in r²SCAN+rVV10 at 600 eV and 10×10 k-points, and everything is relaxed again in each of r²SCAN, PBEsol and LDA. The polar form's lattice is relaxed. HSE06 gives single points on the r²SCAN+rVV10 structures, at 350 eV and 8×8 k-points. Levels are generalised Kohn–Sham ones, on the mesh and the lines of symmetry, or for HSE06 on its mesh and at the main method's edges and valleys. Spin–orbit coupling is left out unless it's named, and starts with spin were tried in r²SCAN+rVV10. The layer's type of structure is assumed, and it may never have been made in that form. The polar form is tested by shaking it and relaxing it again without symmetry, in one cell. A reversal is the same in every cell, on the polar form's lattice. Its path is a climbing-image elastic band without symmetry, by way of the lowest of several forms that lie midway between the polarities. Any other of those that lies under that band's top gets a band too, and the lowest top, to within 1%, is the barrier. It's tested for a lower way beside it, by its curvatures or, if it's a midway form, by a shake. HSE06's barrier is only the highest of its energies at the summits and wells of r²SCAN+rVV10's path, and not its own saddle's. Real layers switch by nuclei and moving walls, so the barrier gives no coercive field or Curie temperature. The FFT grids are set by hand, so that compared runs share them, and VASP warns wherever one is under its accurate size.", "definitions": "The layer has two puckered planes, in a rectangular cell of 4 atoms. Its polar shift is the metals' along x (armchair), against the chalcogens that they face across the layer. The polarisation is the dipole per area, from Berry phases on the straight way from no shift, and the effective charge is a metal's share of that dipole over the shift. The barrier is the top of the path over the polar form, with that form's lattice held. A free lattice could instead turn its polar axis by way of the form with the shift along the diagonal, which lies far lower.", "known_errors": ["Against measurements, r²SCAN+rVV10's mean absolute error, as a share of their mean, is 0.4% for lattice constants (16 values; 8% in changes between like cases, with 15 of 16 the right way; mark met); 21% for polar displacements in the types of NbOI₂ and CuInP₂S₆ (8 values, mostly too low; 33% in changes between like cases, with 5 of 5 the right way; mark missed); 5% for the metals' pairing in NbOI₂'s type (3 values, mostly too high; 16% in changes between like cases, with 3 of 3 the right way; mark met); and it's right on whether one cell is polar, antipolar or centred for 17 of 17 compounds (mark met). The marks are our own, and were set beforehand. Nearly all those measurements are of bulk crystals, and some at room temperature. They don't include the lattices of SnS, SnSe, GeS or GeSe, on which the methods differ far more.", "Polarisations and barriers weren't checked against measurements. In an early sample of these monolayers, r²SCAN+rVV10's barriers differ from the RPA's by 4.6% (4 cases, mostly above, and 8% at worst). A barrier depends steeply on the lattice. Repeats with other shakes and four times the search found no lower form, and moved the relaxed barriers by up to 0.2 meV a cell in SnS, GeSe and In₂Se₃, and 2.5 meV (0.9%) in CuInP₂S₆.", "In an early sample, Quantum ESPRESSO differs from VASP by 0.1% (2 cases, mostly below, and 0.8% at worst) in the polarisation, and 3.0% (2 cases, and 47% at worst) in the barrier. Each such percentage is the sum of the differences' sizes over the sum of the values'. A later case can differ by more than the sample's worst.", "Band edges and gaps weren't checked against measurements. These methods' gaps, HSE06's included, are usually under a free layer's quasiparticle gap."], "verdict": {"r²SCAN+rVV10": "The polar form is a local minimum.", "r²SCAN": "The polar form is a local minimum.", "PBEsol": "The polar form is a local minimum.", "LDA": "The polar form is a local minimum.", "methods_agree_on_whether_it_has_a_stable_polar_form": "yes"}, "form_relaxed_from_a_polar_start": {"r²SCAN+rVV10": {"lattice_A": [4.596, 3.535], "thickness_A": 2.6, "polar_shift_A": 0.688}, "r²SCAN": {"lattice_A": [4.69, 3.535], "thickness_A": 2.6, "polar_shift_A": 0.739}, "PBEsol": {"lattice_A": [4.031, 3.736], "thickness_A": 2.42, "polar_shift_A": 0.348}, "LDA": {"lattice_A": [3.965, 3.715], "thickness_A": 2.41, "polar_shift_A": 0.32}, "r²SCAN+rVV10_bonds_A": ["Ge: 3 S at 2.41, 2 S at 3.48"], "polarisation_pC_per_m": {"r²SCAN+rVV10": 548.0, "r²SCAN": 557.0, "PBEsol": 366.0, "LDA": 357.0, "HSE06": 545.0}, "effective_charge_e": {"r²SCAN+rVV10": 4.0, "r²SCAN": 3.9, "PBEsol": 4.9, "LDA": 5.1, "HSE06": 4.0}, "gap_eV": {"r²SCAN+rVV10": 1.971, "r²SCAN": 2.055, "PBEsol": 1.246, "PBEsol with spin–orbit coupling": 1.213, "LDA": 1.165, "HSE06": 2.403}, "valence_and_conduction_edges_against_the_vacuum_above_eV": {"r²SCAN+rVV10": [-5.331, -3.359], "r²SCAN": [-5.357, -3.302], "PBEsol": [-4.604, -3.358], "PBEsol with spin–orbit coupling": [-4.604, -3.391], "LDA": [-4.68, -3.514], "HSE06": [-5.551, -3.148]}, "their_places": {"r²SCAN+rVV10": ["Γ", "Γ"], "PBEsol with spin–orbit coupling": ["0.75 of the way from Γ to X", "0.80 of the way from Γ to Y"], "HSE06": ["Γ", "0.78 of the way from Γ to Y"]}}, "other_forms'_energies_on_that_lattice_meV_per_cell": {"with no polar shift": {"r²SCAN+rVV10": 871.5, "r²SCAN": 1006.83, "PBEsol": 99.54, "LDA": 80.82, "HSE06": 824.44}, "with the shift turned along y": {"r²SCAN+rVV10": 848.05, "r²SCAN": 971.71, "PBEsol": 92.48, "LDA": 73.29}, "with the cell's two metals shifted opposite ways": {"r²SCAN+rVV10": 251.38, "r²SCAN": 251.57, "PBEsol": 92.11, "LDA": 80.46}, "relaxed from a start with the two planes slid opposite ways, and the metals close together between the chalcogens": {"r²SCAN+rVV10": 54.77, "r²SCAN": 75.28, "PBEsol": 81.35, "LDA": 131.2}}, "other_forms'_energies_on_their_own_lattices_meV_per_cell": {"with no polar shift": {"r²SCAN+rVV10": 250.13, "r²SCAN": 292.47, "PBEsol": 40.21, "LDA": 36.71}, "with the shift along the diagonal": {"r²SCAN+rVV10": 166.4, "r²SCAN": 196.44, "PBEsol": 19.73, "LDA": 17.3}}, "reversal_with_the_lattice_held": {"barrier_meV_per_cell": {"r²SCAN+rVV10": 597.3, "r²SCAN": 678.17, "PBEsol": 92.61, "LDA": 73.29, "HSE06": 570.26}, "methods_agree_that_the_top_is_above_the_polar_form": "yes", "route": {"r²SCAN+rVV10": "By the form with the cell's two metals shifted opposite ways, with a top on each side of that.", "r²SCAN": "By the form with the cell's two metals shifted opposite ways, with a top on each side of that.", "PBEsol": "By the form with the cell's two metals shifted opposite ways, with a top on each side of that.", "LDA": "By the form with the shift turned along y, which is its top to within 0.5 meV."}, "r²SCAN+rVV10_path": {"note": "The second half is the first one's image.", "distance_over_all_atoms_A": [0.0, 0.22, 0.44, 0.69, 1.14, 1.49], "energy_meV_per_cell": [0.0, 111.9, 408.9, 597.3, 285.6, 251.4], "polar_shift_A": [0.69, 0.57, 0.43, 0.25, 0.01, 0.0], "bonds_at_the_top_A": ["Ge: 1 S at 2.33, 1 S at 2.64, 1 S at 2.77, 1 S at 3.07, 1 S at 3.19", "Ge: 1 S at 2.36, 1 S at 2.46, 1 S at 2.47, 2 S at 3.38"], "largest_force_left_at_the_top_eV_per_A": 0.018}}, "other_forms_in_larger_cells": {"search": "The learned potential PET-MAD relaxed 96 shaken starts in cells of 1×1, 2×1, 1×2, 3×1 and 2×2, on the polar form's lattice. It found no other form lower than 10 meV an atom above the polar one."}, "r²SCAN+rVV10_structure_relaxed_from_a_polar_start": {"cell_A": [[4.596, 0.0, 0.0], [0.0, 3.5349, 0.0], [0.0, 0.0, 17.0]], "fractional_positions": {"Ge": "0.1203 0.0000 0.5766; 0.6203 0.5000 0.4234", "S": "0.4706 0.5000 0.5590; 0.9706 0.0000 0.4410"}}, "run_times": ["r²SCAN+rVV10 relaxation in VASP (4 atoms): 582 s on 32 vCPUs (AMD EPYC).", "r²SCAN+rVV10 relaxation in VASP, 8 runs (4 atoms): 236 to 807 s each on 16 vCPUs (AMD EPYC, Intel Xeon).", "r²SCAN+rVV10 single point and bands in VASP (4 atoms): 174 s on 32 vCPUs (AMD EPYC).", "r²SCAN+rVV10 relaxation in VASP (4 atoms): 643 s on 8 vCPUs (AMD EPYC).", "r²SCAN+rVV10 elastic band in VASP, 2 runs (4 atoms): 747 to 1,804 s each on 32 vCPUs (AMD EPYC, Intel Xeon).", "r²SCAN+rVV10 Berry phases in VASP (4 atoms): 521 s on 32 vCPUs (AMD EPYC).", "r²SCAN relaxation in VASP, 8 runs (4 atoms): 329 to 818 s each on 16 vCPUs (AMD EPYC, Intel Xeon).", "r²SCAN single point and bands in VASP (4 atoms): 133 s on 32 vCPUs (AMD EPYC).", "r²SCAN relaxation in VASP (4 atoms): 369 s on 8 vCPUs (AMD EPYC).", "r²SCAN elastic band in VASP, 2 runs (4 atoms): 1,219 to 1,891 s each on 32 vCPUs (AMD EPYC).", "r²SCAN Berry phases in VASP (4 atoms): 452 s on 32 vCPUs (AMD EPYC).", "PBEsol relaxation in VASP, 7 runs (4 atoms): 155 to 556 s each on 8 vCPUs (AMD EPYC, Intel Xeon).", "PBEsol single point and bands in VASP (4 atoms): 72 s on 16 vCPUs (Intel Xeon).", "PBEsol single point and bands with spin–orbit coupling in VASP (4 atoms): 291 s on 32 vCPUs (AMD EPYC).", "PBEsol relaxation in VASP, 2 runs (4 atoms): 210 to 588 s each on 16 vCPUs (AMD EPYC).", "PBEsol elastic band in VASP (4 atoms): 723 s on 32 vCPUs (AMD EPYC).", "PBEsol Berry phases in VASP (4 atoms): 367 s on 16 vCPUs (AMD EPYC).", "LDA relaxation in VASP, 7 runs (4 atoms): 130 to 527 s each on 8 vCPUs (AMD EPYC, Intel Xeon).", "LDA single point and bands in VASP (4 atoms): 82 s on 16 vCPUs (Intel Xeon).", "LDA relaxation in VASP, 2 runs (4 atoms): 229 to 419 s each on 16 vCPUs (AMD EPYC).", "LDA elastic band in VASP (4 atoms): 382 s on 32 vCPUs (AMD EPYC).", "LDA Berry phases in VASP (4 atoms): 243 s on 16 vCPUs (AMD EPYC).", "HSE06 single point in VASP, 4 runs (4 atoms): 577 to 1,370 s each on 32 vCPUs (AMD EPYC, Intel Xeon).", "r²SCAN+rVV10 single points with spin in VASP, 2 runs (4 atoms): 395 to 690 s each on 16 vCPUs (AMD EPYC).", "HSE06 Berry phases in VASP (4 atoms): 1,245 s on 16 vCPUs (AMD EPYC).", "a search for other forms with the learned potential PET-MAD (16 atoms): 70 s on 16 vCPUs (AMD EPYC)."]}